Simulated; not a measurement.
{"formula": "GaN", "space_group": "P6_3mc", "property": "the optical frequencies, with the atoms that move in each", "method": {"name": "lattice dynamics at Γ, starting from the crystal as relaxed in LDA", "program": "our DFT code", "run_in": "LDA", "as_run": ["Our DFT code calculated the vibrations at Γ by perturbation theory in LDA, for the relaxed crystal."], "in_general": "The harmonic frequencies at the zone centre of the primitive cell are calculated in the ground state's own method and magnetic order, for a metal or an insulator. They leave out the longitudinal shift, anharmonicity and the rest of the zone, so they can't show that a crystal is stable. Against 15 or more crystals' measurements, r²SCAN's and HSE06's highest frequency was typically 2 or 3% off, more if soft. Our DFT code gives the force constants, or VASP the forces on displaced atoms, from which our own scripts take them. The scripts impose the crystal's symmetry and the acoustic sum rule, and find the modes."}, "notes": ["Our DFT code calculated the vibrations at Γ by perturbation theory in LDA, for the relaxed crystal."], "structure": {"cell": {"a": 3.152, "c": 5.138}, "sites": [["Ga", "2b", "1/3", "2/3", 0], ["N", "2b", "1/3", "2/3", 0.3764]], "relaxed_in": "LDA", "starting_structure": "a calculated one from the Materials Project"}, "values": {"lowest_optical_vibration_at_Γ_in_cm⁻¹": 140, "highest_vibration_at_Γ_without_the_longitudinal_shift_in_cm⁻¹": 699}, "notes_on_the_results": {"notes": ["Optical vibrations at Γ in cm⁻¹, each with the element that has the largest share of its kinetic energy: 140 (×2, 88% Ga), 336 (100% Ga), 539 (83% N), 561 (×2, 83% N), 570 (×2, 88% N), 699 (100% N). In a polar crystal these are the transverse frequencies.", "Each element's frequency in cm⁻¹, if one of its atoms moved in every primitive cell, all in step, with the other atoms held, as a root mean square over sites and directions: Ga 252 and N 552. That leaves out the forces between an atom and its own copies, the nearest 3.2 Å away, so an atom that moved alone could be far faster. The root mean square of all the frequencies at Γ, with the three acoustic ones as zero, is 429 cm⁻¹."]}, "run_times": {"this_calculation": ["Our DFT code, LDA DFPT Γ-point phonons with their ground state (4 atoms, 486 k-points): 11 s on 4 vCPUs (Intel Xeon)."]}}